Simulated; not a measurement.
{"formula": "La5Y7", "space_group": "C2/m", "property": "Bader charges", "method": {"name": "r²SCAN, with Bader's analysis of the density", "program": "our DFT code", "known_error": "In our tests on over 100 crystals, our DFT code's and VASP's mean charges of an element differed by 0.01 e in the median, and by about 0.3 e at most, in perchlorates, where our DFT code's match a calculation with all the electrons."}, "notes": ["Sites are numbered by element in the order of the structure's list, and are given only where an element's atoms differ by 0.05 e or more.", "A Bader charge is not an oxidation state: in a salt it's usually smaller, and in an alloy it also counts how the atoms share the space.", "Our own script averages the atoms' charges, and gives any maximum of the density on a bond between two like atoms of a non-metal or metalloid to those atoms.", "Electrons between the atoms, as in an electride, count as an atom's unless the density has a maximum there.", "The remaining notes are on the crystal's structure and ground state.", "r²SCAN can give a metal moments that are too large, or that the real one lacks, and can choose the wrong order."], "structure": {"cell": {"a": 19.257, "b": 3.707, "c": 13.507, "beta": 118.34}, "sites": [["La", "2a", 0, 0, 0], ["La", "4i", 0.1649, 0, 0.4963], ["La", "4i", 0.3058, 0, 0.2506], ["Y", "2d", 0, 0.5, 0.5], ["Y", "4i", 0.0263, 0, 0.7505], ["Y", "4i", 0.3341, 0, 0.0038], ["Y", "4i", 0.3628, 0, 0.7526]], "relaxed_in": "r²SCAN", "starting_structure": "a calculated one from the Alexandria database"}, "values": {"mean_charges_e": {"La": -0.12, "Y": 0.14}, "charges_of_unlike_sites_e": {"La1": -0.04, "La2": -0.04, "La3": -0.25, "Y1": 0.15, "Y2": 0.12, "Y3": 0.09, "Y4": 0.2}, "mean_basin_volumes_Å3": {"La": 38.2, "Y": 32.8}, "electrons_outside_the_atoms_per_formula_unit": 0.35}, "ground_state": {"method": "r²SCAN", "program": "our DFT code", "energy_above_hull_meV_per_atom": 13, "magnetic_order": "antiferromagnetic"}, "notes_on_the_results": {"notes": ["The density has maxima away from the nuclei, whose 0.35 electrons per formula unit belong to no atom."]}, "run_times": {"this_property": ["Our DFT code, r²SCAN single point with Bader charges (12 atoms, 240 k-points, spin-polarised): 23 min on 16 vCPUs (AMD EPYC)."]}}